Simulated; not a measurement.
{"formula": "PbCdTeO6", "space_group": "P-31c", "property": "band gap", "method": {"name": "HSE06, without phonons or spin–orbit coupling, but for the values that name the coupling", "program": "dft", "known_error": "In our tests on 31 oxides and halides of Zn, Cd, Ga, In, Ge, Sn or Sb, HSE06's gap was nearly always narrower than the measured one, by 0.55 eV on average."}, "notes": ["The change that spin–orbit coupling makes to the gap is from HSE06 made self-consistent with it."], "structure": {"cell": {"a": 5.428, "c": 9.458}, "sites": [["Pb", "2c", "1/3", "2/3", 0.25], ["Cd", "2b", 0, 0, 0], ["Te", "2d", "2/3", "1/3", 0.25], ["O", "12i", 0.0327, 0.3771, 0.6346]], "relaxed_in": "r²SCAN", "starting_structure": "a calculated one from the Alexandria database"}, "values": {"band_gap_eV": 2.19, "gap_type": "indirect", "valence_top_at": "M", "conduction_bottom_at": "Γ", "least_direct_gap_eV": 2.28, "least_direct_gap_at": "Γ", "band_gap_with_spin_orbit_eV": 2.2, "least_direct_gap_with_spin_orbit_eV": 2.28}, "ground_state": {"method": "r²SCAN", "program": "dft", "energy_above_hull_meV_per_atom": 20, "band_gap_eV": 1.18, "band_gap_with_spin_orbit_eV": 1.19, "magnetic_order": "none"}, "run_times": {"this_property": ["HSE06 single point with band energies, 2 runs (18 atoms): 6 s (18 k-points, bands at 1 k-point) and 53 s (75 k-points, bands at 3 k-points) on 16 vCPUs.", "HSE06+SOC single point with band energies (18 atoms, 18 k-points, bands at 1 k-point): 2.2 min on 16 vCPUs (Intel Xeon).", "Together these used 51 vCPU-minutes."]}}